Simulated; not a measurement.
{"formula": "ZnTe", "space_group": "F-43m", "property": "the electronic and static permittivities, Born charges and optical vibrations at Γ", "method": {"name": "the dielectric response, starting from the crystal as relaxed in HSE06+D3", "program": "our DFT code", "run_in": "HSE06+D3", "as_run": ["Our DFT code calculated the response to a field and the vibrations at Γ by perturbation theory in HSE06+D3, for the relaxed crystal."], "by_quantity": ["birefringence: HSE06+D3, of the electrons alone, at long wavelengths; in size", "refractive index: HSE06+D3, of the electrons alone, at long wavelengths"], "in_general": "Perturbation theory gives the electronic permittivity and, except in most magnets, the Born charges. Where it can't take the ground state's functional, another stands in. Harmonic vibrations give the ions' part. Against measurements, r²SCAN's electronic permittivity was typically 5% off (HSE06's 2%), at worst 31% high or 66% low, and the top frequency 3%. Across 120 crystals, r²SCAN's static permittivity was typically 4% off below 20, and 21% above. Our DFT code gives the electrons' response and force constants. A repeat uses VASP. Our own scripts take slopes where runs give only forces or Berry phases, impose symmetry and sum rules, find the modes, and apply Gonze and Lee's formulas."}, "notes": ["Our DFT code calculated the response to a field and the vibrations at Γ by perturbation theory in HSE06+D3, for the relaxed crystal."], "structure": {"cell": {"a": 6.044}, "sites": [["Zn", "4a", 0, 0, 0], ["Te", "4c", 0.25, 0.25, 0.25]], "relaxed_in": "HSE06+D3", "starting_structure": "a measured one from the Crystallography Open Database"}, "values": {"electronic_permittivity": 7.32, "static_permittivity": 9.5, "refractive_index": 2.706, "birefringence": 0, "lowest_optical_vibration_at_Γ_in_cm⁻¹": 190, "highest_vibration_at_Γ_without_the_longitudinal_shift_in_cm⁻¹": 190, "highest_vibration_at_Γ_with_the_longitudinal_shift_in_cm⁻¹": 217}, "notes_on_the_results": {"notes": ["Electronic permittivity ε∞, with the ions held: 7.32. Well below the gap and above the vibrations, the mean gives a refractive index of 2.706.", "Born charges in e, as means over directions: Zn +1.97, Te −1.97.", "Static permittivity, with the ions free and the cell held: 9.54. The ions' part comes from the vibration at 190 cm⁻¹, whose kinetic energy is 66% Zn and 34% Te.", "Optical vibrations at Γ, without the longitudinal shift, in cm⁻¹: 190* (×3). Those marked * are infrared-active. With the field that a long polar wave brings, the highest frequency in any direction is 217 cm⁻¹."]}, "run_times": {"this_calculation": ["Our DFT code, HSE06+D3 DFPT Γ-point phonons with their ground state (2 atoms, 7×7×7 k-mesh): 49 s on 16 vCPUs (Intel Xeon).", "Our DFT code, HSE06 single point (2 atoms, 4×4×4 k-mesh): 2 s on 16 vCPUs (Intel Xeon).", "Our DFT code, HSE06 DFPT permittivity and Born charges with their ground state (2 atoms, 4×4×4 k-mesh, 6×6×6 k-mesh for the field's response in a reduced basis, 3×3×3 k-mesh for the exact exchange in that response): 75 s on 16 vCPUs (Intel Xeon).", "Together these used 34 vCPU-minutes."]}}